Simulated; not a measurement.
{"formula": "InPO4", "space_group": "I4_1/amd", "property": "band gap", "method": {"name": "HSE06, without phonons or spin–orbit coupling, but for the values that name the coupling", "program": "dft", "known_error": "In our tests on crystals other than halides to which it gave 4 to 6 eV, HSE06 missed 14 measured band gaps by 0.4 eV on average, nearly always too narrow, and 28 edges of absorption by as much, either way."}, "values": {"band_gap_eV": 5.14, "gap_type": "direct", "valence_top_at": "Γ", "conduction_bottom_at": "Γ", "least_direct_gap_eV": 5.14, "band_gap_with_spin_orbit_eV": 5.14}, "measured": ["Measured on InPO4 (orthorhombic, Cmcm): band gap 4.5 eV."], "structure": {"origin_choice": 2, "cell": {"a": 6.688, "c": 5.903}, "sites": [["In", "4a", 0, 0.75, 0.125], ["P", "4b", 0, 0.25, 0.375], ["O", "16h", 0, 0.072, 0.2087]], "relaxed_in": "r²SCAN", "starting_structure": "a calculated one from the Open Quantum Materials Database"}, "ground_state": {"method": "r²SCAN", "program": "dft", "energy_above_hull_meV_per_atom": 38, "band_gap_eV": 3.98, "magnetic_order": "none"}, "notes_on_the_results": {"notes": ["Spin–orbit coupling doesn't change the gap in r²SCAN on this structure, and so is taken not to change HSE06's.", "The remaining notes are on the crystal's structure and ground state.", "The crystal lies 38 meV per atom above another structure of this formula, a measured one (COD 2310636) in space group Cmcm."]}, "run_times": {"this_property": ["HSE06 single point with band energies (12 atoms, 45 k-points, bands at 4 k-points): 5 s on 16 vCPUs (AMD EPYC).", "r²SCAN+SOC single point with band energies (12 atoms, 4×4×4 k-mesh, with a search for the band edges over many further k-points): 9 s on 16 vCPUs (Intel Xeon).", "Together these used 3.7 vCPU-minutes.", "Of these, the runs added for a study of the band edges with spin–orbit coupling (methods run: r²SCAN+SOC) used 2.4 vCPU-minutes.", "A calculation may also rest on runs that weren't added for it."]}}